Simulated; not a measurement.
{"formula": "C19H12N2O2S", "space_group": "P-1", "property": "electric field gradients and quadrupole couplings", "method": {"name": "r²SCAN+rVV10", "program": "dft", "known_error": "In our tests on 74 crystals, 83 quadrupole couplings of various elements lay typically 10% from the measured ones, and within 25% four times in five, though small ones can be far off."}, "notes": ["The gradients are for atoms at rest. Vzz is the tensor's principal value of largest size. A coupling is the size of eQVzz/h, for the isotope's tabulated quadrupole moment Q (Stone, IAEA, INDC(NDS)-0833, 2021). A site's number counts its element's sites in the structure's order.", "Our tests had no ²H, and no ¹⁴N in a molecule. Where water or a CH₃, NH₃ or NH₄ group turns, a measured coupling is an average, and can be far smaller."], "caution": "Some of these results are doubtful; see the notes after them.", "structure": {"cell": {"a": 7.138, "b": 9.32, "c": 12.166, "alpha": 102.13, "beta": 97.29, "gamma": 111.78}, "sites": [["C", "2i", 0.002, 0.031, 0.2846], ["C", "2i", 0.0334, 0.9316, 0.3493], ["C", "2i", 0.0407, 0.2316, 0.7007], ["C", "2i", 0.1063, 0.0303, 0.8317], ["C", "2i", 0.1494, 0.295, 0.8158], ["C", "2i", 0.1822, 0.1969, 0.88], ["C", "2i", 0.2634, 0.7038, 0.0795], ["C", "2i", 0.2684, 0.5837, 0.1301], ["C", "2i", 0.2949, 0.6613, 0.5527], ["C", "2i", 0.3454, 0.8261, 0.5768], ["C", "2i", 0.3546, 0.5961, 0.637], ["C", "2i", 0.3573, 0.863, 0.1467], ["C", "2i", 0.3692, 0.6225, 0.245], ["C", "2i", 0.3677, 0.0135, 0.122], ["C", "2i", 0.4628, 0.9018, 0.2628], ["C", "2i", 0.4556, 0.9239, 0.6867], ["C", "2i", 0.4635, 0.6937, 0.7477], ["C", "2i", 0.4709, 0.7822, 0.3116], ["C", "2i", 0.4869, 0.143, 0.2286], ["H", "2i", 0.0147, 0.3091, 0.6512], ["H", "2i", 0.1173, 0.9873, 0.4383], ["H", "2i", 0.2095, 0.4234, 0.856], ["H", "2i", 0.1847, 0.6718, 0.99], ["H", "2i", 0.1912, 0.4583, 0.0801], ["H", "2i", 0.2107, 0.5818, 0.4672], ["H", "2i", 0.2687, 0.2467, 0.9686], ["H", "2i", 0.3019, 0.8762, 0.5101], ["H", "2i", 0.3172, 0.4685, 0.6144], ["H", "2i", 0.3662, 0.5271, 0.2832], ["H", "2i", 0.4478, 0.1897, 0.5998], ["H", "2i", 0.5115, 0.6447, 0.8139], ["O", "2i", 0.063, 0.2889, 0.2825], ["O", "2i", 0.1672, 0.2499, 0.4448], ["N", "2i", 0.0832, 0.2002, 0.3415], ["N", "2i", 0.2932, 0.0468, 0.0331], ["S", "2i", 0.1486, 0.9052, 0.9127]], "relaxed_in": "r²SCAN+rVV10", "starting_structure": "a measured one from the Crystallography Open Database"}, "values": {"sites": {"C1": {"Vzz_1e21_V_per_m2": 2.48, "asymmetry": 0.88}, "C2": {"Vzz_1e21_V_per_m2": 3.09, "asymmetry": 0.36}, "C3": {"Vzz_1e21_V_per_m2": 2.9, "asymmetry": 0.01}, "C4": {"Vzz_1e21_V_per_m2": -2.31, "asymmetry": 0.66}, "C5": {"Vzz_1e21_V_per_m2": 3.42, "asymmetry": 0.1}, "C6": {"Vzz_1e21_V_per_m2": 2.7, "asymmetry": 0.51}, "C7": {"Vzz_1e21_V_per_m2": 3.0, "asymmetry": 0.11}, "C8": {"Vzz_1e21_V_per_m2": 2.73, "asymmetry": 0.14}, "C9": {"Vzz_1e21_V_per_m2": 3.18, "asymmetry": 0.05}, "C10": {"Vzz_1e21_V_per_m2": 2.6, "asymmetry": 0.17}, "C11": {"Vzz_1e21_V_per_m2": 3.1, "asymmetry": 0.04}, "C12": {"Vzz_1e21_V_per_m2": 2.12, "asymmetry": 0.56}, "C13": {"Vzz_1e21_V_per_m2": 3.42, "asymmetry": 0.03}, "C14": {"Vzz_1e21_V_per_m2": 2.54, "asymmetry": 0.35}, "C15": {"Vzz_1e21_V_per_m2": 2.89, "asymmetry": 0.37}, "C16": {"Vzz_1e21_V_per_m2": 2.65, "asymmetry": 0.41}, "C17": {"Vzz_1e21_V_per_m2": 2.95, "asymmetry": 0.13}, "C18": {"Vzz_1e21_V_per_m2": 2.82, "asymmetry": 0.07}, "C19": {"Vzz_1e21_V_per_m2": 2.52, "asymmetry": 0.48}, "H1": {"Vzz_1e21_V_per_m2": 2.89, "asymmetry": 0.06, "isotope": "2H", "quadrupole_coupling_size_MHz": 0.2, "highest_NQR_line_MHz": 0.153}, "H2": {"Vzz_1e21_V_per_m2": 2.9, "asymmetry": 0.04, "isotope": "2H", "quadrupole_coupling_size_MHz": 0.2, "highest_NQR_line_MHz": 0.152}, "H3": {"Vzz_1e21_V_per_m2": 2.88, "asymmetry": 0.05, "isotope": "2H", "quadrupole_coupling_size_MHz": 0.199, "highest_NQR_line_MHz": 0.152}, "H4": {"Vzz_1e21_V_per_m2": 2.88, "asymmetry": 0.07, "isotope": "2H", "quadrupole_coupling_size_MHz": 0.199, "highest_NQR_line_MHz": 0.153}, "H5": {"Vzz_1e21_V_per_m2": 2.88, "asymmetry": 0.06, "isotope": "2H", "quadrupole_coupling_size_MHz": 0.199, "highest_NQR_line_MHz": 0.152}, "H6": {"Vzz_1e21_V_per_m2": 2.83, "asymmetry": 0.05, "isotope": "2H", "quadrupole_coupling_size_MHz": 0.195, "highest_NQR_line_MHz": 0.149}, "H7": {"Vzz_1e21_V_per_m2": 2.87, "asymmetry": 0.05, "isotope": "2H", "quadrupole_coupling_size_MHz": 0.198, "highest_NQR_line_MHz": 0.151}, "H8": {"Vzz_1e21_V_per_m2": 2.91, "asymmetry": 0.06, "isotope": "2H", "quadrupole_coupling_size_MHz": 0.201, "highest_NQR_line_MHz": 0.154}, "H9": {"Vzz_1e21_V_per_m2": 2.88, "asymmetry": 0.05, "isotope": "2H", "quadrupole_coupling_size_MHz": 0.199, "highest_NQR_line_MHz": 0.152}, "H10": {"Vzz_1e21_V_per_m2": 2.85, "asymmetry": 0.06, "isotope": "2H", "quadrupole_coupling_size_MHz": 0.197, "highest_NQR_line_MHz": 0.151}, "H11": {"Vzz_1e21_V_per_m2": 2.85, "asymmetry": 0.06, "isotope": "2H", "quadrupole_coupling_size_MHz": 0.197, "highest_NQR_line_MHz": 0.151}, "H12": {"Vzz_1e21_V_per_m2": 2.89, "asymmetry": 0.04, "isotope": "2H", "quadrupole_coupling_size_MHz": 0.2, "highest_NQR_line_MHz": 0.152}, "O1": {"Vzz_1e21_V_per_m2": -20.7, "asymmetry": 0.79, "isotope": "17O", "quadrupole_coupling_size_MHz": 12.8, "highest_NQR_line_MHz": 3.52}, "O2": {"Vzz_1e21_V_per_m2": -21.6, "asymmetry": 0.76, "isotope": "17O", "quadrupole_coupling_size_MHz": 13.4, "highest_NQR_line_MHz": 3.69}, "N1": {"Vzz_1e21_V_per_m2": -2.09, "asymmetry": 0.54, "Vzz_axis": "at 60° to its shortest bond (to O)", "isotope": "14N", "quadrupole_coupling_size_MHz": 1.03, "highest_NQR_line_MHz": 0.912}, "N2": {"Vzz_1e21_V_per_m2": -8.56, "asymmetry": 0.15, "Vzz_axis": "at 52° to its shortest bond (to C)", "isotope": "14N", "quadrupole_coupling_size_MHz": 4.23, "highest_NQR_line_MHz": 3.33}, "S": {"Vzz_1e21_V_per_m2": -19.9, "asymmetry": 0.94, "isotope": "33S", "quadrupole_coupling_size_MHz": 33.5, "highest_NQR_line_MHz": 19.0}}}, "ground_state": {"method": "r²SCAN+rVV10", "program": "dft", "energy_above_hull_meV_per_atom": 321, "magnetic_order": "none"}, "notes_on_the_results": {"notes": ["By Löwdin's projections, N1's p orbital along the axis of Vzz holds 1.12 electrons, and the two across it 1.07 each on average; N2's p orbital along the axis of Vzz holds 1.58 electrons, and the two across it 1.19 each on average. These counts move charge from anions to cations, so they compare only between sites with like neighbours, and to about 0.03 electron. In our tests such counts followed large changes of a gradient, but not always those of about 10%.", "Where the asymmetry is near 1, Vzz's sign and axis say little.", "The remaining notes are on the crystal's structure and ground state.", "In our tests on crystals of molecules, so narrow a gap in r²SCAN+rVV10 was typically 25 to 40% narrower than HSE06's, which may itself be too narrow."]}, "run_times": {"this_property": ["r²SCAN+rVV10 single point with electric field gradients (72 atoms, 72 k-points): 92 s on 16 vCPUs (Intel Xeon).", "r²SCAN+rVV10 single point (72 atoms, 72 k-points): 2.0 min on 16 vCPUs (Intel Xeon).", "Together these used 57 vCPU-minutes."]}}